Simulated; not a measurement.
{"formula": "Hf2SeS3", "space_group": "P-3m1", "property": "band gap", "method": {"name": "HSE06, without phonons or spin–orbit coupling, but for the values that name the coupling", "program": "dft", "known_error": "In our tests on 150 semiconductors to which it gave 1 to 4 eV, HSE06 missed the measured gap by 0.3 eV on average, and was up to about 1 eV too narrow in ionic ones."}, "notes": ["HSE06's band edges were sought on its k-mesh, at points where the ground state's bands lie at or near their edges, and where its own levels pointed to a narrower gap. So a place that symmetry doesn't fix is usually taken from those bands, and is only rough.", "The change that spin–orbit coupling makes to the gap is from HSE06 made self-consistent with it.", "In our tests on 16 gaps under 4 eV, HSE06 with the coupling was 0.2 eV narrower than measured on average, and it can be 1 eV narrower in an ionic crystal.", "Coordinates of k are in the reciprocal axes of the conventional cell."], "values": {"band_gap_eV": 1.52, "gap_type": "indirect", "valence_top_at": "near k = (0.15, 0.04, 0)", "conduction_bottom_at": "A", "least_direct_gap_eV": 1.67, "least_direct_gap_at": "A", "band_gap_with_spin_orbit_eV": 1.44, "least_direct_gap_with_spin_orbit_eV": 1.54}, "structure": {"cell": {"a": 7.316, "c": 5.995}, "sites": [["Hf", "1a", 0, 0, 0], ["Hf", "3e", 0.5, 0, 0], ["Se", "2d", "1/3", "2/3", 0.2693], ["S", "6i", 0.1669, 0.8331, 0.7631]], "relaxed_in": "r²SCAN+rVV10", "starting_structure": "a calculated one from the Alexandria database"}, "ground_state": {"method": "r²SCAN+rVV10", "program": "dft", "energy_above_hull_meV_per_atom": 3, "band_gap_eV": 1.04, "band_gap_with_spin_orbit_eV": 0.98, "magnetic_order": "none"}, "run_times": {"this_property": ["HSE06 single point with band energies, 2 runs (12 atoms): 19 s (18 k-points, bands at 1 k-point) and 51 s (80 k-points, bands at 3 k-points) on 16 vCPUs (AMD EPYC).", "HSE06+SOC single point with band energies (12 atoms, 18 k-points, bands at 1 k-point): 80 s on 32 vCPUs (AMD EPYC).", "Together these used 61 vCPU-minutes."]}}